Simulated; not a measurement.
{"formula": "Rb4CaCd3Br12", "space_group": "Im-3m", "property": "band gap", "method": {"name": "HSE06, without phonons or spin–orbit coupling, but for the values that name the coupling", "program": "dft", "known_error": "In our tests on 31 oxides and halides of Zn, Cd, Ga, In, Ge, Sn or Sb, HSE06's gap was nearly always narrower than the measured one, by 0.55 eV on average."}, "notes": ["Whether the gap is direct is left open, since the calculated cell is nearly 4 copies of a smaller one, whose bands it folds together."], "structure": {"cell": {"a": 11.002}, "sites": [["Rb", "8c", 0.25, 0.25, 0.25], ["Ca", "2a", 0, 0, 0], ["Cd", "6b", 0, 0.5, 0.5], ["Br", "12d", 0.25, 0, 0.5], ["Br", "12e", 0.2545, 0, 0]], "relaxed_in": "r²SCAN+rVV10", "starting_structure": "a calculated one from the Alexandria database"}, "values": {"band_gap_eV": 2.96, "gap_type": null, "least_direct_gap_eV": null, "band_gap_with_spin_orbit_eV": 2.93}, "ground_state": {"method": "r²SCAN+rVV10", "program": "dft", "energy_above_hull_meV_per_atom": 49, "band_gap_eV": 2.46, "magnetic_order": "none"}, "notes_on_the_results": {"notes": ["The gap with spin–orbit coupling is HSE06's, less the 0.03 eV that the coupling takes from the gap in r²SCAN on this structure."]}, "run_times": {"this_property": ["HSE06 single point with band energies (20 atoms, 3×3×3 k-mesh, bands at 4 k-points): 71 s on 16 vCPUs (Intel Xeon).", "r²SCAN single point, 2 runs (20 atoms): 14 s (3×3×3 k-mesh) and 21 s (4×4×4 k-mesh) on 4 vCPUs (Intel Xeon).", "r²SCAN single point with band energies (20 atoms, 3×3×3 k-mesh, bands at 22 k-points): 16 s on 16 vCPUs (Intel Xeon).", "r²SCAN single point with band energies (20 atoms, 3×3×3 k-mesh, bands at 8 k-points): 12 s on 4 vCPUs (Intel Xeon).", "r²SCAN+SOC single point with band energies (20 atoms, 3×3×3 k-mesh, with a search for the band edges over many further k-points): 12 s on 16 vCPUs (Intel Xeon).", "Together these used 30 vCPU-minutes.", "Of these, the runs added for a study of the band edges with spin–orbit coupling (methods run: r²SCAN, r²SCAN+SOC) used 11 vCPU-minutes.", "A calculation may also rest on runs that weren't added for it."]}}